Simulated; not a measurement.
{"material": "amorphous Hf₁O₁.₂₂N₀.₅₂ on monolayer WSe₂", "family": "amorphous insulators on monolayer channels", "design": {"channel": "WSe2", "host": "Hf", "guest": null, "share": 0.1, "nitrogen": 0.3}, "what": "one periodic stack of amorphous Hf₁O₁.₂₂N₀.₅₂ and monolayer WSe₂, with two interfaces", "formula": "Hf44W12H8N24O56Se24", "method": "A stack is periodic, with one perfect trigonal prismatic sheet of 12 formula units between the two faces of a film of the insulator. The film was melted and quenched alone by the learned potential PET-MAD, with every mass set to 25 u, and four hydrogens on each face, which extra anions balance (two H₂O in an oxide). Restraints kept it within 21 Å, the anions apart, and each hydrogen on an anion near its face. That potential, with D3's dispersion, laid the sheet on the film and set the stack's height. Then r²SCAN+rVV10 relaxed its atoms for up to about eight steps at Γ, and r²SCAN at one other k-point lined up the sheet and the film's middle by the potentials at their atoms. The insulator's edges are medians over 6 cells of the glass alone, which PET-MAD quenched and r²SCAN relaxed. They are from PBE0 with 1/ε∞ of exact exchange, in one snapshot of PET-MAD's zero-point and 300 K vibrations. The sheet is cut from the 2H crystal, as r²SCAN+rVV10 relaxes that. Its edges are the free sheet's in HSE06, each moved as spin–orbit coupling moves r²SCAN's. The code is our DFT code, but for the crystal, the spin–orbit shifts and the glass's ε∞, which are VASP's.", "check_against_measurements": {"summary": "This method failed its check, against 20 barriers for holes by photoemission on MoS₂ and WS₂ of one or more layers. A change of insulator was 1.31 eV off (root mean square), where 0.5 was allowed and predicting no change gives 1.28. The values were 1.0 eV off, and the worst, one each of TiO₂ and ZnO, 2.5 eV. Three changes of channel on silica were 0.95 eV off, against 0.57. Six conduction edges by internal photoemission were from 0.4 eV too low to 1.4 eV too high. These figures are from before hydrogen was tethered to the anions in the melt. The channel's gap, which the barrier for electrons subtracts, is unchecked, as are the density, the permittivity and the bonds.", "properties": {}}, "caveats": ["The barriers rest on the dipoles of the film's faces, which the potential and the assumed amount of hydrogen set, and the standard errors leave that out. The potential feels no long-range field, and nothing keeps a film unpolarised. So a stack's barriers are for the film's middle, between faces whose own can differ by 2 eV. An insulator that is grown on a sheet may meet it quite differently, and its screening of the sheet's gap isn't included.", "A stack has a gap if r²SCAN gives it over 0.3 eV at its one k-point. The others are averaged in, and the mean is unsound if they are the majority.", "By our own rule, a cell is partly crystallised if its cations' strongest Bragg peak is over half a perfect crystal's. Glassy ones have 0.15 to 0.4 of it, and some lie between.", "The hybrid's gaps of these glasses can miss those of real films by about 2 eV either way. Silica's is 9.9 eV against a measured 8.9 (Afanas'ev and Stesmans, 2000).", "The quick quench leaves defects in some films, such as molecules of water, or silicon with under four anions."], "this_stack": {"electron_barrier_ev": 1.12, "hole_barrier_ev": 1.429, "r2scan_gap_at_one_k_point_ev": 2.104}, "mean_of_all_stacks": {"electron_barrier_ev": 1.164, "hole_barrier_ev": 1.382, "percent_with_a_gap": 100.0}, "partly_crystallised": false, "strongest_bragg_peak_of_the_cations": 0.339, "closest_pair_across_without_hydrogen": {"atoms": "Se–O", "angstrom": 2.93}, "hydrogens_on_no_anion": 0, "oxygens_with_two_or_more_hydrogens": 0, "quench_ps": 13.8, "structure_from_learned_potential": {"lattice_angstrom": [[11.424, 0.0, 0.0], [-5.712, 9.894, 0.0], [0.0, 0.0, 24.111]], "sites_fractional": [["W", 0.182, 0.6466, 0.0613], ["Se", 0.8499, 0.3136, 0.9916], ["Se", 0.8486, 0.314, 0.1301], ["W", 0.3488, 0.9804, 0.0603], ["Se", 0.0173, 0.6477, 0.9917], ["Se", 0.0157, 0.6467, 0.1302], ["W", 0.1821, 0.1463, 0.0606], ["Se", 0.8511, 0.8145, 0.9933], ["Se", 0.8499, 0.8142, 0.1303], ["W", 0.3472, 0.4783, 0.0617], ["Se", 0.0157, 0.1476, 0.9922], ["Se", 0.0166, 0.1475, 0.1302], ["W", 0.5161, 0.814, 0.061], ["Se", 0.1818, 0.4792, 0.9926], ["Se", 0.1819, 0.4803, 0.1306], ["W", 0.5159, 0.3131, 0.06], ["Se", 0.1825, 0.9802, 0.9912], ["Se", 0.1832, 0.9804, 0.1296], ["W", 0.6843, 0.6463, 0.0615], ["Se", 0.3484, 0.3132, 0.9918], ["Se", 0.3492, 0.3123, 0.129], ["W", 0.85, 0.9816, 0.0614], ["Se", 0.5156, 0.6431, 0.9945], ["Se", 0.516, 0.6468, 0.1299], ["W", 0.6826, 0.1482, 0.0607], ["Se", 0.3486, 0.8128, 0.9921], ["Se", 0.3498, 0.8143, 0.1297], ["W", 0.8508, 0.4806, 0.0604], ["Se", 0.5158, 0.1466, 0.9911], ["Se", 0.5148, 0.1469, 0.1291], ["W", 0.0173, 0.8137, 0.0611], ["Se", 0.6842, 0.4807, 0.9913], ["Se", 0.6834, 0.4786, 0.129], ["W", 0.0154, 0.3138, 0.0614], ["Se", 0.6831, 0.9816, 0.9926], ["Se", 0.6822, 0.981, 0.1299], ["Hf", 0.0186, 0.0854, 0.7897], ["Hf", 0.9417, 0.3314, 0.6535], ["N", 0.8488, 0.8236, 0.6091], ["Hf", 0.6474, 0.1401, 0.5741], ["O", 0.8558, 0.2097, 0.5691], ["N", 0.5797, 0.433, 0.4643], ["O", 0.6439, 0.8879, 0.4286], ["Hf", 0.0475, 0.6114, 0.763], ["N", 0.4985, 0.9394, 0.8522], ["Hf", 0.2824, 0.4047, 0.3952], ["O", 0.8471, 0.1121, 0.6685], ["Hf", 0.6592, 0.0474, 0.7036], ["Hf", 0.208, 0.2417, 0.6634], ["Hf", 0.4279, 0.2381, 0.4271], ["O", 0.2052, 0.806, 0.7898], ["Hf", 0.5107, 0.3431, 0.5639], ["O", 0.2995, 0.304, 0.4595], ["O", 0.8829, 0.5693, 0.8033], ["N", 0.9866, 0.0452, 0.5248], ["N", 0.7106, 0.0968, 0.7798], ["O", 0.6792, 0.5457, 0.5523], ["O", 0.1211, 0.897, 0.5788], ["O", 0.3356, 0.3376, 0.5912], ["Hf", 0.2897, 0.501, 0.5997], ["Hf", 0.47, 0.3056, 0.2807], ["N", 0.6631, 0.6578, 0.7103], ["N", 0.2467, 0.0745, 0.3876], ["O", 0.4616, 0.1655, 0.5989], ["O", 0.1618, 0.5586, 0.8144], ["N", 0.272, 0.1601, 0.2607], ["O", 0.9195, 0.3719, 0.3514], ["Hf", 0.6819, 0.9431, 0.8312], ["N", 0.5865, 0.3336, 0.7666], ["O", 0.3941, 0.5038, 0.7853], ["O", 0.1796, 0.4808, 0.5299], ["Hf", 0.4924, 0.8024, 0.5698], ["N", 0.8416, 0.5745, 0.4107], ["O", 0.5188, 0.4652, 0.2348], ["Hf", 0.9376, 0.1952, 0.3794], ["Hf", 0.109, 0.6188, 0.5469], ["O", 0.6827, 0.9616, 0.5758], ["N", 0.0271, 0.4491, 0.7201], ["O", 0.5262, 0.774, 0.3354], ["N", 0.4644, 0.0365, 0.7239], ["Hf", 0.9887, 0.3174, 0.5079], ["Hf", 0.486, 0.6584, 0.7219], ["O", 0.9476, 0.6608, 0.5339], ["Hf", 0.6276, 0.0576, 0.4336], ["O", 0.2419, 0.8112, 0.5049], ["Hf", 0.1416, 0.0941, 0.326], ["O", 0.8982, 0.0805, 0.8575], ["O", 0.9817, 0.4796, 0.5994], ["O", 0.0645, 0.0671, 0.6362], ["O", 0.0995, 0.984, 0.8304], ["O", 0.3725, 0.6438, 0.8847], ["O", 0.3162, 0.6938, 0.7327], ["Hf", 0.4289, 0.7324, 0.4059], ["O", 0.5875, 0.2035, 0.4012], ["O", 0.7131, 0.6399, 0.8301], ["O", 0.4637, 0.7218, 0.4943], ["O", 0.1019, 0.3263, 0.6194], ["O", 0.4581, 0.9532, 0.6047], ["N", 0.5393, 0.7598, 0.7949], ["O", 0.7476, 0.7238, 0.3552], ["N", 0.5712, 0.1948, 0.27], ["O", 0.0585, 0.9668, 0.7335], ["Hf", 0.1242, 0.1067, 0.4622], ["Hf", 0.8816, 0.0332, 0.5977], ["O", 0.5875, 0.4152, 0.6402], ["N", 0.9751, 0.4783, 0.4789], ["N", 0.7365, 0.0891, 0.3486], ["Hf", 0.1824, 0.4263, 0.7619], ["N", 0.3638, 0.1181, 0.8233], ["Hf", 0.3151, 0.983, 0.5542], ["Hf", 0.2433, 0.9044, 0.4279], ["Hf", 0.5214, 0.2413, 0.6924], ["N", 0.3139, 0.0969, 0.4923], ["Hf", 0.0093, 0.5461, 0.3983], ["Hf", 0.7938, 0.4987, 0.4938], ["N", 0.3287, 0.2037, 0.7154], ["N", 0.1057, 0.7484, 0.3814], ["O", 0.8278, 0.9098, 0.7812], ["O", 0.7675, 0.7445, 0.4796], ["Hf", 0.6917, 0.4386, 0.8325], ["Hf", 0.5504, 0.1221, 0.8155], ["O", 0.4904, 0.5841, 0.4171], ["O", 0.6631, 0.7995, 0.8936], ["O", 0.2415, 0.5627, 0.3961], ["O", 0.5078, 0.4229, 0.862], ["Hf", 0.7202, 0.895, 0.3557], ["Hf", 0.9369, 0.8369, 0.5297], ["Hf", 0.3557, 0.7597, 0.8191], ["O", 0.9504, 0.7075, 0.7087], ["Hf", 0.579, 0.6191, 0.4965], ["N", 0.2892, 0.6869, 0.6059], ["Hf", 0.2493, 0.9936, 0.7617], ["O", 0.6747, 0.4224, 0.3233], ["O", 0.0492, 0.891, 0.4559], ["Hf", 0.0347, 0.8779, 0.6571], ["Hf", 0.6383, 0.5248, 0.3814], ["Hf", 0.9427, 0.7887, 0.3858], ["O", 0.4188, 0.9077, 0.4088], ["O", 0.6744, 0.277, 0.8664], ["O", 0.0799, 0.2739, 0.4443], ["N", 0.9456, 0.0137, 0.3771], ["O", 0.0795, 0.2315, 0.7259], ["O", 0.1344, 0.2721, 0.3417], ["N", 0.5153, 0.6337, 0.5889], ["O", 0.0237, 0.8833, 0.3065], ["Hf", 0.5284, 0.6131, 0.8521], ["Hf", 0.6774, 0.6329, 0.6278], ["Hf", 0.382, 0.2933, 0.7996], ["O", 0.5364, 0.0367, 0.5074], ["O", 0.3069, 0.4708, 0.686], ["O", 0.6952, 0.2198, 0.6571], ["Hf", 0.3542, 0.8372, 0.6752], ["O", 0.6836, 0.3153, 0.5371], ["Hf", 0.7062, 0.2599, 0.332], ["N", 0.4277, 0.3591, 0.3588], ["O", 0.827, 0.1881, 0.4532], ["O", 0.5463, 0.8431, 0.6789], ["O", 0.187, 0.2725, 0.8163], ["Hf", 0.8208, 0.734, 0.7627], ["O", 0.213, 0.8894, 0.678], ["H", 0.6089, 0.5405, 0.2321], ["H", 0.5269, 0.1041, 0.2504], ["H", 0.2489, 0.1337, 0.2201], ["H", 0.0761, 0.8487, 0.2889], ["H", 0.1532, 0.0203, 0.8635], ["H", 0.7426, 0.807, 0.9111], ["H", 0.929, 0.1556, 0.8827], ["H", 0.3901, 0.6933, 0.9192]]}, "structure_after_r2scan": {"lattice_angstrom": [[11.424, 0.0, 0.0], [-5.712, 9.894, 0.0], [0.0, 0.0, 24.111]], "sites_fractional": [["W", 0.1889, 0.6301, 0.0612], ["Se", 0.8564, 0.297, 0.9915], ["Se", 0.856, 0.2987, 0.1305], ["W", 0.3567, 0.9665, 0.0608], ["Se", 0.024, 0.6314, 0.9911], ["Se", 0.0226, 0.6308, 0.1302], ["W", 0.189, 0.1304, 0.0607], ["Se", 0.8575, 0.7987, 0.9921], ["Se", 0.8563, 0.7977, 0.13], ["W", 0.3543, 0.4626, 0.0612], ["Se", 0.0226, 0.1314, 0.9918], ["Se", 0.0229, 0.1308, 0.1306], ["W", 0.5237, 0.7985, 0.0606], ["Se", 0.1879, 0.4629, 0.9918], ["Se", 0.1892, 0.4642, 0.1309], ["W", 0.5228, 0.2978, 0.0601], ["Se", 0.1896, 0.9647, 0.9911], ["Se", 0.1893, 0.9639, 0.1301], ["W", 0.6902, 0.6304, 0.0608], ["Se", 0.3547, 0.2967, 0.991], ["Se", 0.356, 0.2969, 0.1294], ["W", 0.8558, 0.9653, 0.0611], ["Se", 0.5215, 0.6272, 0.9928], ["Se", 0.5228, 0.6314, 0.1296], ["W", 0.6888, 0.1324, 0.0613], ["Se", 0.3553, 0.7993, 0.9928], ["Se", 0.3569, 0.7986, 0.1299], ["W", 0.8571, 0.4647, 0.0602], ["Se", 0.523, 0.1315, 0.9908], ["Se", 0.5219, 0.1322, 0.1302], ["W", 0.0236, 0.7976, 0.0607], ["Se", 0.6906, 0.4647, 0.9908], ["Se", 0.6906, 0.4637, 0.1294], ["W", 0.0227, 0.2977, 0.0615], ["Se", 0.6899, 0.968, 0.9923], ["Se", 0.6888, 0.9648, 0.1305], ["Hf", 0.0161, 0.0922, 0.7877], ["Hf", 0.9404, 0.3355, 0.6547], ["N", 0.8463, 0.829, 0.6088], ["Hf", 0.6438, 0.1448, 0.5757], ["O", 0.8498, 0.2117, 0.5697], ["N", 0.5761, 0.4377, 0.4642], ["O", 0.6433, 0.8873, 0.427], ["Hf", 0.0446, 0.6188, 0.7635], ["N", 0.4968, 0.9435, 0.8526], ["Hf", 0.2825, 0.4078, 0.3947], ["O", 0.8458, 0.118, 0.6697], ["Hf", 0.6567, 0.0535, 0.7044], ["Hf", 0.2067, 0.2497, 0.6628], ["Hf", 0.4259, 0.2388, 0.4274], ["O", 0.2087, 0.8145, 0.7852], ["Hf", 0.5072, 0.3466, 0.5624], ["O", 0.2965, 0.3046, 0.4584], ["O", 0.8795, 0.5757, 0.8036], ["N", 0.9805, 0.0506, 0.5243], ["N", 0.7093, 0.1027, 0.7805], ["O", 0.6767, 0.5514, 0.5513], ["O", 0.1106, 0.8993, 0.5775], ["O", 0.3343, 0.3433, 0.5905], ["Hf", 0.2915, 0.5108, 0.5991], ["Hf", 0.4665, 0.3039, 0.2804], ["N", 0.6615, 0.6632, 0.7091], ["N", 0.2476, 0.0746, 0.3885], ["O", 0.4615, 0.1727, 0.6002], ["O", 0.1579, 0.5655, 0.8151], ["N", 0.2683, 0.1574, 0.2612], ["O", 0.9183, 0.3724, 0.352], ["Hf", 0.6804, 0.9488, 0.8319], ["N", 0.5869, 0.343, 0.7671], ["O", 0.3932, 0.5094, 0.7858], ["O", 0.1772, 0.4885, 0.5302], ["Hf", 0.4836, 0.8162, 0.5624], ["N", 0.8384, 0.5736, 0.4102], ["O", 0.5198, 0.4602, 0.2314], ["Hf", 0.9375, 0.2, 0.3809], ["Hf", 0.1042, 0.6222, 0.5476], ["O", 0.6757, 0.9584, 0.5821], ["N", 0.0274, 0.4582, 0.7202], ["O", 0.5294, 0.7806, 0.3324], ["N", 0.4622, 0.0457, 0.7242], ["Hf", 0.9874, 0.3198, 0.5097], ["Hf", 0.4855, 0.6648, 0.7229], ["O", 0.944, 0.6639, 0.5327], ["Hf", 0.6283, 0.0578, 0.4335], ["O", 0.2492, 0.8211, 0.5101], ["Hf", 0.1412, 0.0937, 0.3274], ["O", 0.8964, 0.0888, 0.8564], ["O", 0.9783, 0.4848, 0.6004], ["O", 0.0633, 0.074, 0.6352], ["O", 0.0971, 0.9913, 0.829], ["O", 0.3717, 0.6494, 0.8857], ["O", 0.3116, 0.6915, 0.733], ["Hf", 0.4274, 0.7348, 0.4025], ["O", 0.5887, 0.2062, 0.4035], ["O", 0.7102, 0.6452, 0.8308], ["O", 0.4567, 0.7228, 0.4895], ["O", 0.0984, 0.3316, 0.6173], ["O", 0.4537, 0.9592, 0.6061], ["N", 0.5366, 0.7642, 0.7962], ["O", 0.7479, 0.7262, 0.3552], ["N", 0.5639, 0.1892, 0.2724], ["O", 0.0614, 0.9802, 0.7317], ["Hf", 0.1164, 0.11, 0.4621], ["Hf", 0.8767, 0.0373, 0.5986], ["O", 0.5851, 0.4228, 0.6389], ["N", 0.9714, 0.4795, 0.4793], ["N", 0.7367, 0.0917, 0.3502], ["Hf", 0.1819, 0.4371, 0.7612], ["N", 0.3607, 0.1246, 0.823], ["Hf", 0.3069, 0.9896, 0.5598], ["Hf", 0.2442, 0.908, 0.4314], ["Hf", 0.5224, 0.2526, 0.6925], ["N", 0.3198, 0.103, 0.4946], ["Hf", 0.0078, 0.547, 0.3991], ["Hf", 0.7889, 0.5005, 0.4935], ["N", 0.329, 0.2133, 0.7154], ["N", 0.1039, 0.7515, 0.3861], ["O", 0.8261, 0.9125, 0.7811], ["O", 0.7677, 0.7451, 0.4759], ["Hf", 0.6895, 0.4441, 0.8339], ["Hf", 0.5475, 0.1277, 0.8162], ["O", 0.4879, 0.5858, 0.4144], ["O", 0.6637, 0.803, 0.8948], ["O", 0.24, 0.5658, 0.3937], ["O", 0.5056, 0.4273, 0.8629], ["Hf", 0.7208, 0.8972, 0.3545], ["Hf", 0.9314, 0.8394, 0.5296], ["Hf", 0.3536, 0.7637, 0.8193], ["O", 0.9539, 0.7179, 0.7103], ["Hf", 0.5766, 0.6251, 0.4945], ["N", 0.289, 0.6937, 0.6066], ["Hf", 0.2511, 0.004, 0.7596], ["O", 0.6709, 0.4209, 0.3228], ["O", 0.0513, 0.8979, 0.4586], ["Hf", 0.0323, 0.8852, 0.6568], ["Hf", 0.637, 0.5272, 0.3804], ["Hf", 0.9403, 0.7904, 0.3894], ["O", 0.4175, 0.9094, 0.4096], ["O", 0.6699, 0.2805, 0.8672], ["O", 0.0796, 0.2812, 0.4452], ["N", 0.9487, 0.0174, 0.3814], ["O", 0.0777, 0.2434, 0.7244], ["O", 0.1335, 0.2719, 0.3429], ["N", 0.5133, 0.6451, 0.5841], ["O", 0.0211, 0.8824, 0.3094], ["Hf", 0.5262, 0.617, 0.8534], ["Hf", 0.671, 0.639, 0.6258], ["Hf", 0.3797, 0.3013, 0.8], ["O", 0.5448, 0.0238, 0.5098], ["O", 0.3057, 0.4765, 0.6849], ["O", 0.6954, 0.2277, 0.6579], ["Hf", 0.3512, 0.8393, 0.6757], ["O", 0.6766, 0.3147, 0.5356], ["Hf", 0.7039, 0.2607, 0.3325], ["N", 0.4258, 0.36, 0.3579], ["O", 0.8265, 0.1889, 0.4544], ["O", 0.5417, 0.8501, 0.6839], ["O", 0.1845, 0.2769, 0.8149], ["Hf", 0.8165, 0.7359, 0.7627], ["O", 0.2166, 0.9031, 0.6723], ["H", 0.6067, 0.5411, 0.2305], ["H", 0.5163, 0.0952, 0.2555], ["H", 0.244, 0.1332, 0.2206], ["H", 0.0732, 0.8467, 0.2922], ["H", 0.1547, 0.0295, 0.8611], ["H", 0.749, 0.8091, 0.9039], ["H", 0.9236, 0.1711, 0.8767], ["H", 0.3915, 0.7025, 0.9193]]}, "definitions": "The barrier for holes is the channel's valence edge less the insulator's, and that for electrons is the insulator's conduction edge less the channel's. By our own rule, the glass's valence edge passes over one filled level for every 20 anions, which in oxides usually puts it 0.2 to 0.7 eV under the highest, and with nitrogen can put it further. Its conduction edge passes over up to as many empty levels that are spread over fewer than ten atoms.", "run_times": ["r²SCAN and HSE06 on the channel in our DFT code, 2 runs (3 to 12 atoms): 24 to 45 s each on 16 vCPUs (AMD EPYC, Intel Xeon).", "melt, quench and vibrations of the glass with PET-MAD, 6 runs (104 atoms): 945 to 2,884 s each on 4 vCPUs (AMD EPYC, Intel Xeon).", "r²SCAN relaxation of the glass in our DFT code, 6 runs (104 atoms): 218 to 362 s each on 16 vCPUs (AMD EPYC, Intel Xeon).", "levels of the glass in our DFT code, once with HSE06 and twice with dielectric-dependent PBE0, 6 runs (104 atoms): 527 to 971 s each on 16 vCPUs (AMD EPYC, Intel Xeon).", "melt and quench of the film with PET-MAD, 16 runs (132 atoms): 1,892 to 2,523 s each on 4 vCPUs (AMD EPYC).", "relaxation of the sheet on the film with PET-MAD and D3, 16 runs (168 atoms): 308 to 618 s each on 4 vCPUs (AMD EPYC, Intel Xeon).", "r²SCAN+rVV10 relaxation of the stack in our DFT code, 16 runs (168 atoms): 92 to 351 s each on 16 vCPUs (AMD EPYC, Intel Xeon)."]}